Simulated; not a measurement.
{"formula": "Sn4OS3", "space_group": "Pmn2_1", "property": "effective masses", "method": {"name": "r²SCAN+rVV10 without spin–orbit coupling or phonons, as the bare bands' conductivity masses, averaged over each edge's carriers at 300 K", "program": "The DFT code and BoltzTraP2 26.3.1", "known_error": "In our tests against HSE06 with spin–orbit coupling, r²SCAN's mean masses were 8% off for the electrons of 12 semiconductors and 13% off for the holes of nine, which were mostly too light."}, "notes": ["A carrier's mass is the harmonic mean over directions.", "The distance to the next band is the least at one k-point, among the states within 0.1 eV of the edge.", "Spin–orbit coupling on its heavy atoms can change the masses markedly.", "Coordinates of k are in the reciprocal axes of the conventional cell."], "caution": "The crystal's structure or ground state is in some doubt; see the notes after the results.", "values": {"electron_mass_mₑ": 0.55, "electron_masses_by_direction_mₑ": {"along b": 0.24, "along a": 1.1, "along c": 3.0}, "electron_density_of_states_mass_mₑ": 1.0, "effective_density_of_conduction_states_at_300_K_per_cm3": 2.5e+19, "conduction_bottom_at": "zone-boundary point k = (0, 0.5, 0)", "distance_to_the_next_conduction_band_eV": 0.13, "hole_mass_mₑ": 0.51, "hole_masses_by_direction_mₑ": {"along c": 0.28, "along b": 0.59, "along a": 1.6}, "hole_density_of_states_mass_mₑ": 0.98, "effective_density_of_valence_states_at_300_K_per_cm3": 2.4e+19, "valence_top_at": "zone-boundary point k = (0.5, 0, 0.5)", "distance_to_the_next_valence_band_eV": 0.0}, "structure": {"cell": {"a": 9.858, "b": 6.798, "c": 5.945}, "sites": [["Sn", "2a", 0, 0.1115, 0], ["Sn", "2a", 0, 0.7415, 0.4617], ["Sn", "4b", 0.1883, 0.7086, 0.9625], ["O", "2a", 0, 0.6445, 0.7957], ["S", "2a", 0, 0.1051, 0.5696], ["S", "4b", 0.2166, 0.3369, 0.0504]], "relaxed_in": "r²SCAN+rVV10", "starting_structure": "a calculated one from the Alexandria database"}, "ground_state": {"method": "r²SCAN+rVV10", "program": "dft", "energy_above_hull_meV_per_atom": 118, "magnetic_order": "none"}, "notes_on_the_results": {"notes": ["Two bands meet at the valence top, to within 5 meV.", "The remaining notes are on the crystal's structure and ground state.", "At its size, the gap in r²SCAN+rVV10 is typically 20 to 40% too narrow, by our tests, and can be under half the real one."]}, "run_times": {"this_property": ["r²SCAN+rVV10 single point with band energies, 6 runs (16 atoms, 72 k-points): from 16 s (bands at 30 k-points) to 46 s (bands at 320 k-points) on 16 vCPUs (AMD EPYC), summing to 3.1 min.", "BoltzTraP2, band interpolation and Boltzmann transport (16 atoms, 6 bands, 672 irreducible k-points): 16 s on 4 vCPUs (AMD EPYC).", "Together these used 50 vCPU-minutes."]}}